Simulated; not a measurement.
{"formula": "Ba3CaMo2O9", "space_group": "C2", "property": "relaxed structure and formation energy", "method": {"name": "r²SCAN+U (U = 2.7 eV on Mo)", "program": "dft", "known_error": "On oxides and halides with a U in our tests, it missed measured formation enthalpies by 0.03 eV per atom and volumes by 1% on average. Its competing phases and elements may have used any of our builds. Put on one zero, their energies agreed within 0.13 meV per atom in nine of ten, but about one magnetic run in fifty ended in another state."}, "notes": ["A learned potential took the relaxation's first steps, and DFT finished it. No distortion of lower symmetry was looked for, except any that an order of spins or orbitals brings, so the crystal may be unstable against one.", "The hull is built from a list of measured and predicted phases of these elements, in the same method. Most of those were relaxed by a learned potential and then loosely by DFT, which in a few left the potential's cell as it was.", "The energies of the metals with a U, and of O₂, F₂ and Cl₂, each have a shift that is fitted to measured formation enthalpies.", "A label such as Ba1 counts that element's sites, in the structure's order.", "The formation energy is relative to bcc Ba, fcc Ca, Mo's fitted energy and O₂'s fitted energy.", "Our list of phases has no other structure of this formula, so none was compared.", "Its gap is called direct or indirect in the zone of the magnetic cell, which is twice as large as the crystal's primitive cell and folds its bands.", "The gap in r²SCAN+U may be too narrow, but a U on Mo or W can also open a gap in a crystal that is really a metal.", "r²SCAN+U can choose the wrong magnetic order, or give one to a crystal that really has none.", "A U can give moments to a compound with one d electron that really has none, as it does the metal SrVO₃, and VO₂, whose ions really pair.", "With a U, an order of the d orbitals can distort a crystal far more than it really does."], "caution": "Some of these results are doubtful; see the notes after them.", "values": {"formation_energy_eV_per_atom": -2.819, "energy_above_hull_meV_per_atom": 10, "band_gap_eV": 0.99, "gap_is_direct": false, "least_direct_gap_eV": 1.02, "density_g_per_cm3": 6.02, "volume_Å3_per_atom": 14.49, "magnetic_order": "antiferromagnetic", "kind_of_order_is_decided_in_this_method": true, "net_moment_μB_per_formula_unit": 0.0, "dimensions_of_bonding": 3, "is_polar": true, "nearest_neighbours_Å": {"Mo–O": 1.87, "Ca–O": 2.24, "Ba–O": 2.81}, "neighbours": {"Ba1": "12 O at 2.87 to 3.01 Å [BaO₁₂ cuboctahedron]", "Ba2": "12 O at 2.81 to 3.10 Å [BaO₁₂ cuboctahedron]", "Ca": "6 O (2 at 2.24 and 4 at 2.28 Å) [CaO₆ octahedron, angles 87 to 96°]", "Mo": "6 O at 1.87 to 2.24 Å [MoO₆ octahedron, uneven bonds, angles 83 to 94°]", "O1": "2 Mo at 2.10 Å (178° apart) and 4 Ba (1 at 2.92, 1 at 2.93 and 2 at 2.94 Å)", "O2, O3 and O4": "1 Mo at 1.87 to 1.95 Å, 1 Ca at 2.24 to 2.28 Å and 4 Ba at 2.87 to 3.09 Å", "O5": "2 Mo at 1.94 and 2.24 Å (171° apart) and 4 Ba at 2.81 to 3.10 Å"}, "shortest_distances_of_other_pairs_Å": {"Ba–Mo": 3.57, "Ba–Ca": 3.6}, "lowest_mixture_of_other_formulas": [{"formula": "Ba2CaMoO6", "space_group": "Fm-3m", "share_of_atoms": 0.667, "formation_energy_eV_per_atom": -2.923, "structure_is_from": "the Materials Project"}, {"formula": "BaMoO3", "space_group": "P4/mmm", "share_of_atoms": 0.333, "formation_energy_eV_per_atom": -2.641, "structure_is_by_analogy": true}], "energy_above_that_mixture_meV_per_atom": 10}, "structure": {"cell": {"a": 10.27, "b": 5.846, "c": 7.241, "beta": 90.74}, "sites": [["Ba", "2a", 0, 0, 0], ["Ba", "4c", 0.1671, 0.4936, 0.3319], ["Ca", "2b", 0, 0.996, 0.5], ["Mo", "4c", 0.1653, 0.4944, 0.8327], ["O", "2a", 0, 0.5008, 0], ["O", "4c", 0.0874, 0.263, 0.6848], ["O", "4c", 0.0919, 0.7333, 0.6954], ["O", "4c", 0.1796, 0.9895, 0.3193], ["O", "4c", 0.2452, 0.2808, 0.0043]], "relaxed_in": "r²SCAN+U (U = 2.7 eV on Mo)", "before_relaxation": {"source": "a calculated one from the Alexandria database", "space_group": "P-3m1", "cell": {"a": 5.988, "c": 7.271}, "sites": [["Ba", "1a", 0, 0, 0], ["Ba", "2d", "1/3", "2/3", 0.3252], ["Ca", "1b", 0, 0, 0.5], ["Mo", "2d", "1/3", "2/3", 0.8325], ["O", "3e", 0.5, 0, 0], ["O", "6i", 0.1766, 0.8234, 0.6886]]}}, "notes_on_the_results": {"notes": ["The crystal's relaxation began in space group P-3m1 with 15 atoms in the primitive cell, and didn't keep that symmetry.", "Through its 12 O, Ba1 shares faces with 6 Ba, 2 Ca and 6 Mo, and corners with 12 Ba. Through its 12 O, Ba2 shares faces with 6 Ba, 3 Ca and 5 Mo, and corners with 12 Ba. Through its 6 O, Ca shares faces with 8 Ba, and corners with 6 Mo. Through its 6 O, Mo shares faces with 8 Ba, and corners with 3 Ca and 3 Mo (Mo–O–Mo 171 to 178°).", "Occupations of the d shells' natural orbitals, out of 1 for each spin, with U = 2.7 eV on Mo: Mo, majority 0.96, 0.40, 0.37 × 2, 0.35 and minority 0.38, 0.37, 0.32, 0.30, 0.25.", "The electrons with a U may settle in several states, and this is the lowest that a search found in this cell. The orbitals with a U have less symmetry than the starting structure, and the atoms were free to follow."]}, "run_times": {"relaxation_and_ground_state": ["The learned potential PET-MAD, first guess at the structure, which DFT may not use (15 atoms): 12 s on 4 vCPUs (AMD EPYC).", "r²SCAN+U single point, 9 runs: from 17 s to 55 s (both of those: 15 atoms, 4×4×4 k-mesh, spin-polarised) on 4 vCPUs (AMD EPYC), summing to 4.6 min.", "r²SCAN+U single point, 15 runs (spin-polarised): from 13 s (15 atoms, 96 k-points, light settings) to 42 s (30 atoms, 90 k-points) on 16 vCPUs (AMD EPYC), summing to 5.4 min.", "r²SCAN+U search for the lowest filling of the orbitals, 3 runs (spin-polarised, light settings): from 30 s (30 atoms, 8 k-points) to 5.7 min (15 atoms, 18 k-points) on 4 vCPUs (AMD EPYC), summing to 8.2 min.", "r²SCAN+U relaxation, 2 runs (15 atoms, spin-polarised): 37 s (84 k-points, 10 steps) and 95 s (243 k-points, 11 steps) on 16 vCPUs (AMD EPYC).", "r²SCAN+U single point with band energies, 3 runs (30 atoms, 90 k-points, spin-polarised): from 53 s (bands at 20 k-points) to 93 s (bands at 74 k-points) on 16 vCPUs (AMD EPYC), summing to 3.4 min.", "Together these used 3.8 vCPU-hours."]}}